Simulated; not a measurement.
{"formula": "NaCuRhF6", "space_group": "P4_2nm", "property": "magnetic ground state among collinear orders", "method": {"name": "r²SCAN+U (U = 3 eV on Cu)", "program": "dft", "known_error": "It can choose the wrong order, or give one to a crystal that really has none, and on three antiferromagnets of divalent Cu in our tests, r²SCAN with a U made the strongest coupling 1.3 to 1.9 times the measured one. Its competing phases and elements may have used any of our builds. Put on one zero, their energies agreed within 0.13 meV per atom in nine of ten, but about one magnetic run in fifty ended in another state."}, "notes": ["The moments are spins alone, and a site's is that within a sphere whose radius is about 0.4 of its atom's shortest bond.", "A label such as F2 counts that element's sites, in the structure's order.", "In our tests on five chlorides and bromides, the gap in r²SCAN with a U was up to 1.5 eV too narrow. We have tested no fluoride, whose gap may be several eV too narrow.", "Where Cu is beyond divalent, the gap and the moments can be false: r²SCAN with a U gave both to LaCuO₃, whose films are paramagnetic metals (Wang et al., arXiv:2504.07369, 2025)."], "caution": "Some of these results are doubtful; see the notes after them.", "values": {"magnetic_order": "antiferromagnetic", "kind_of_order_is_decided_in_this_method": true, "net_moment_μB_per_formula_unit": 0.0, "site_moments_μB": {"Cu": [0.81, -0.81], "F2": [0.04, -0.04]}, "list_of_orders": [{"order": "the ground state's order (spins opposed in half of the Cu–Cu pairs at 4.76 Å and half at 5.88 Å)", "energy_meV_per_magnetic_atom": -1.5}, {"order": "spins opposed in none of the Cu–Cu pairs at 4.76 Å and all at 5.88 Å", "energy_meV_per_magnetic_atom": -0.7}, {"order": "spins opposed in all of the Cu–Cu pairs at 4.76 Å and half at 5.88 Å", "energy_meV_per_magnetic_atom": -0.6}, {"order": "spins opposed in none of the Cu–Cu pairs at 4.76 Å and half at 5.88 Å", "energy_meV_per_magnetic_atom": -0.3}, {"order": "parallel spins", "energy_meV_per_magnetic_atom": 0}]}, "structure": {"cell": {"a": 4.756, "c": 9.65}, "sites": [["Na", "2a", 0, 0, 0], ["Cu", "2a", 0, 0, 0.3297], ["Rh", "2a", 0, 0, 0.6704], ["F", "4c", 0.1815, 0.1815, 0.5116], ["F", "4c", 0.2106, 0.2106, 0.8231], ["F", "4c", 0.2072, 0.2072, 0.1749]], "relaxed_in": "r²SCAN+U (U = 3 eV on Cu)", "starting_structure": "a calculated one from the Alexandria database"}, "ground_state": {"method": "r²SCAN+U", "program": "dft", "energy_above_hull_meV_per_atom": 23}, "notes_on_the_results": {"notes": ["By their coarse meshes of k-points, the list's energies can be several meV off.", "Spins are opposed in half of the Cu–Cu pairs at 4.76 Å and in half at 5.88 Å. The spins form (100) layers 2.4 Å apart, two up and two down.", "This is the lowest state found from eight collinear starts. The list's distances and energies, per Cu, are from rougher runs with fewer k-points, on the structure relaxed from parallel spins. With the full k-points, and relaxed only where that promised a gain, this state lies 1.5 meV per Cu below parallel spins. Relaxing this order promised next to no gain, so its structure is the one to which the parallel start relaxed. The list leaves out the state without moments, which lies at +842.", "The electrons with a U may settle in several states, and this is the lowest that a search found in this cell."]}}